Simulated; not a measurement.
{"formula": "Co7Sb2O12", "space_group": "C2", "property": "Mössbauer parameters", "of": {"nucleus": "121Sb"}, "method": {"name": "r²SCAN", "program": "dft", "known_error": "In our tests its isomer shifts missed 16 measured ones by 0.5 mm/s on average, and its quadrupole couplings missed 83 measured ones of various elements, three of them Sb's, by 10% in the median."}, "notes": ["The parameters are for atoms at rest. Velocities are for the γ ray of 37.13 keV. They are calculated without the U, on the structure and in the magnetic order that r²SCAN+U gave. The coupling is eQVzz, for the ground level's tabulated quadrupole moment Q of −543 mb (Stone, IAEA, INDC(NDS)-0833, 2021). A site's number counts its element's sites in the structure's order.", "The hyperfine field rests on the calculated magnetic order, leaves out its orbital and dipolar parts, and isn't given as a value. At Sb in Pd₂MnSb it was 15% too large (Phys. Rev. C 13, OSTI 7362589).", "The isomer shift is against InSb, from the density at the nucleus by a straight line that is fitted to the measured shifts of 16 sites. In our tests that line put InSb itself at +0.47 mm/s, and not at zero. How well it ranks similar crystals hasn't been tested.", "Spin–orbit coupling is left out, which can move the gradients at and beside Sb. In our tests it moved some heavy elements' by next to nothing, and Bi's in Bi₂Se₃ by over half.", "The gradients are those of the magnetic state, whose order, uneven filling of the orbitals or slight distortion can give a site a gradient or an asymmetry that the structure's symmetry forbids.", "The remaining notes are on the crystal's structure and ground state.", "In our tests on oxides, the gap in r²SCAN with a U missed measured ones by 0.5 eV on average, and was about as often too wide as too narrow.", "r²SCAN+U can choose the wrong magnetic order, or give one to a crystal that really has none."], "caution": "The crystal's structure or ground state is in some doubt; see the notes after the results.", "values": {"sites": {"Sb1": {"isomer_shift_mm_per_s": 6.53, "quadrupole_coupling_mm_per_s": 2.77, "Vzz_1e21_V_per_m2": -6.32, "asymmetry": 0.17, "Vzz_axis": "towards a neighbouring O", "contact_hyperfine_field_T": null}, "Sb2": {"isomer_shift_mm_per_s": 6.69, "quadrupole_coupling_mm_per_s": 2.7, "Vzz_1e21_V_per_m2": -6.15, "asymmetry": 0.09, "Vzz_axis": "towards a neighbouring O", "contact_hyperfine_field_T": null}}, "mean_isomer_shift_mm_per_s": 6.61}, "structure": {"cell": {"a": 10.448, "b": 6.099, "c": 15.001, "beta": 90.26}, "sites": [["Co", "2a", 0, 0, 0], ["Co", "2b", 0, 0.4791, 0.5], ["Co", "4c", 0.0042, 0.5038, 0.1302], ["Co", "4c", 0.0838, 0.2469, 0.339], ["Co", "4c", 0.1584, 0.0043, 0.5415], ["Co", "4c", 0.1618, 0.4924, 0.6614], ["Co", "4c", 0.1685, 0.9866, 0.8015], ["Co", "4c", 0.2495, 0.249, 0.9996], ["Sb", "4c", 0.0856, 0.741, 0.3387], ["Sb", "4c", 0.1701, 0.0031, 0.1656], ["O", "4c", 0.0075, 0.511, 0.2637], ["O", "4c", 0.0171, 0.9813, 0.2526], ["O", "4c", 0.0686, 0.7358, 0.5874], ["O", "4c", 0.0755, 0.2613, 0.587], ["O", "4c", 0.0891, 0.2277, 0.0903], ["O", "4c", 0.0923, 0.7752, 0.0891], ["O", "4c", 0.1627, 0.5064, 0.4107], ["O", "4c", 0.1655, 0.9813, 0.4067], ["O", "4c", 0.1676, 0.9981, 0.9287], ["O", "4c", 0.1775, 0.4969, 0.9105], ["O", "4c", 0.2381, 0.7629, 0.2517], ["O", "4c", 0.2436, 0.2188, 0.2503]], "relaxed_in": "r²SCAN+U (U = 2.3 eV on Co)", "starting_structure": "a calculated one from the Materials Project"}, "ground_state": {"method": "r²SCAN+U", "program": "dft", "energy_above_hull_meV_per_atom": 0, "magnetic_order": "ferrimagnetic"}, "notes_on_the_results": {"notes": ["At Sb1 the calculation gives a contact hyperfine field of −36.2 T, counted as positive along the crystal's net spin moment.", "At Sb2 the calculation gives a contact hyperfine field of −31.9 T, counted as positive along the crystal's net spin moment.", "By Löwdin's projections, Sb1's valence shell holds 1.05 s and 1.80 p electrons, of which the p orbital along the axis of Vzz holds 0.60 electrons, and the two across it 0.60 each on average; Sb2's valence shell holds 1.05 s and 1.81 p electrons, of which the p orbital along the axis of Vzz holds 0.61 electrons, and the two across it 0.60 each on average. These counts move charge from anions to cations, so they compare only between sites with like neighbours, and to about 0.03 electron. In our tests an imbalance of under 0.2 electron followed the gradient poorly. In a few test crystals an s electron was worth about −19 mm/s of shift, and a p electron +1.", "The remaining notes are on the crystal's structure and ground state.", "The electrons with a U may settle in several states, and this is the lowest that a search found in this cell."]}, "run_times": {"this_property": ["r²SCAN single point, 3 runs (42 atoms, spin-polarised): from 2.1 min (24 k-points) to 6.3 min (72 k-points) on 16 vCPUs (Intel Xeon), summing to 13 min.", "r²SCAN single point with electric field gradients (42 atoms, 72 k-points, spin-polarised): 3.9 min on 16 vCPUs (Intel Xeon).", "Together these used 4.6 vCPU-hours."]}}